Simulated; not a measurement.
{"formula": "Cs3K3MgF8", "space_group": "R-3m", "property": "effective masses", "method": {"name": "r²SCAN without spin–orbit coupling or phonons, as the bare bands' conductivity masses, averaged over each edge's carriers at 300 K", "program": "The DFT code and BoltzTraP2 26.3.1", "known_error": "We have no test on bands as narrow as its holes', whose masses depend strongly on the functional, and whose real carriers often hop as small polarons, while in our tests the electrons' masses of 12 semiconductors were 8% off HSE06's."}, "notes": ["A carrier's mass is the harmonic mean over directions.", "The distance to the next band is the least at one k-point, among the states within 0.1 eV of the edge.", "The remaining notes are on the crystal's structure and ground state.", "The gap of a halide in r²SCAN is typically 25 to 35% too narrow, by our tests."], "values": {"electron_mass_mₑ": 0.71, "electron_masses_by_direction_mₑ": {"in the ab plane": 0.62, "along c": 1.0}, "electron_density_of_states_mass_mₑ": 0.72, "effective_density_of_conduction_states_at_300_K_per_cm3": 1.5e+19, "conduction_bottom_at": "Γ", "distance_to_the_next_conduction_band_eV": 1.56, "hole_mass_mₑ": 5.0, "hole_masses_by_direction_mₑ": {"in the ab plane": 9.2, "along c": 2.6}, "hole_density_of_states_mass_mₑ": 10, "effective_density_of_valence_states_at_300_K_per_cm3": 8.2e+20, "valence_top_at": "Γ", "distance_to_the_next_valence_band_eV": 0.0}, "structure": {"cell": {"a": 7.591, "c": 19.936}, "sites": [["Cs", "9d", 0.5, 0, 0.5], ["K", "9e", 0.5, 0, 0], ["Mg", "3a", 0, 0, 0], ["F", "6c", 0, 0, 0.2624], ["F", "18h", 0.1293, 0.8707, 0.0578]], "relaxed_in": "r²SCAN", "starting_structure": "a calculated one from the Alexandria database"}, "ground_state": {"method": "r²SCAN", "program": "dft", "energy_above_hull_meV_per_atom": 64, "magnetic_order": "none"}, "run_times": {"this_property": ["r²SCAN single point with band energies (15 atoms, 3×3×3 k-mesh, bands at 28 k-points): 14 s on 4 vCPUs (Intel Xeon).", "r²SCAN single point with band energies, 4 runs (15 atoms, 3×3×3 k-mesh): from 5 s (bands at 164 k-points) to 21 s (bands at 320 k-points) on 16 vCPUs, summing to 46 s.", "BoltzTraP2, band interpolation and Boltzmann transport (15 atoms, 13 bands, 432 irreducible k-points): 6 s on 4 vCPUs (AMD EPYC).", "Together these used 14 vCPU-minutes."]}}